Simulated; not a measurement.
{"material": "amorphous SiO₂/largely crystalline HfO₂ with an oxide layer of 50% Ga and 50% Po", "family": "dipole layers between amorphous silica and largely crystalline hafnia", "design": {"dopant": "Ga", "codopant": "Po", "share": 50}, "added_cations_1e14_per_cm2": {"Ga": 3.63, "Po": 3.63}, "method": "Learned potentials made this structure. NEP89 quenched the two films, and PET-MAD relaxed them, and then, with every mass set to 25 u, melted the middle of the stack at 5000 K, held it at 3200 K for 4.5 ps, cooled it to 1400 K in 9 ps and then to 100 K, and relaxed it. r²SCAN at 500 eV (PAW, Γ point, dipole correction) then relaxed it for up to 12 steps, towards 0.12 eV/Å. Atoms tagged 0 stayed where the potentials put them, and those tagged 2 moved as one body. The undoped stacks' and crystalline oxides' values were calculated beforehand in the DFT code, with the same PAW files. A threshold shift is the vacuum step of a blank, which is the same stack with a layer of HfO₂, less this stack's.", "check_against_measurements": "This method missed its check: for six elements, differences between mean shifts were 0.32 V off, where 0.25 was allowed and predicting no change gives 0.44. That supports a large change's direction, and not its size. The other quantities are unchecked. No measured shift was compared for Ga. No measured shift was compared for Po.", "limits": "There is no silicon channel, gate metal or fixed charge, and the layer was put at the interface by hand. The potentials have no explicit long-range electrostatics. PET-MAD's energies favour large dipoles more than r²SCAN's do, so it probably exaggerates differences between layers. The slab's free faces can set its gap. The melt's height is fixed by an assumed volume for each oxide, which the added thickness mostly repeats.", "note": "This is one small glass. Its step scatters from glass to glass by 0.6 to 1.2 V, depending on the layer, so only the mean of many is a prediction. A state's shares are as the DFT code divides it among the atoms, and another division would give other shares.", "zero_of_the_shifts": "The blank only adds HfO₂ to HfO₂, which should shift nothing, yet its vacuum step lies 0.26 ± 0.05 V from that of the stack with no layer, for an unknown cause. So the zero of these shifts is unsure by about that much, and those from the blank were mostly more negative than the measured ones.", "threshold_shift_of_all_cells_V": {"mean": -0.516, "standard_error": 0.066, "cells": 127, "mean_from_the_stack_with_no_layer": -0.252}, "r2SCAN": {"vacuum_step_hafnia_less_silica_eV": -1.153, "slab_gap_eV": 3.453, "highest_filled_state_shares": {"O": 0.95, "Si": 0.0, "Hf": 0.04, "Po": 0.0, "Ga": 0.0}, "lowest_empty_state_shares": {"O": 0.49, "Si": 0.0, "Hf": 0.08, "Po": 0.4, "Ga": 0.03}, "threshold_shift_V": -0.672, "largest_force_left_eV_per_angstrom": 0.067, "dopants": {"Ga": {"effective_coordination_number": 4.16, "oxygen_bond_angstrom": 1.871, "share_of_its_oxygens_on_Si": 0.21, "share_of_its_oxygens_on_Hf": 0.64}, "Po": {"effective_coordination_number": 3.47, "oxygen_bond_angstrom": 2.053, "share_of_its_oxygens_on_Si": 0.5, "share_of_its_oxygens_on_Hf": 0.36}}, "Si_O_Si_bridges": 40, "oxygens_on_one_Si": 17, "O_O_bonds": 0}, "structure_from_the_learned_potentials": {"cell_angstrom": [10.5, 10.5, 29.0], "elements": "O Si O O O O O O Si Si O O O Si O O O Si O O Si O O O Si Si O Si Si Si Si O O O O O O Si Si O Si O Si O O O O O Si Si O O O Si O O O Si O O Si O Si O O Si Si O O O O O Hf O O O Hf O O O O O O O O O Hf O Hf O O O O O O O Hf O O O O O Hf O Hf O O O Hf O Hf Hf Hf O O O Hf O Hf Hf O O O Hf Hf O Hf O Hf O O Hf O O O Hf O Hf Hf Hf O Hf O O Po O O O O O O O Ga O O O O Po Ga Ga O Po Ga O Po O", "tags": "1100001100011111010100011011000110001000100101011100010010010101011010002121112222112222121221221112211112122222121211112112212221221111121221111111111111111111111111", "positions_angstrom": [[9.759, 1.913, 12.99], [0.536, 1.512, 9.3], [7.84, 9.416, 5.635], [8.157, 5.403, 7.424], [1.144, 0.239, 5.882], [3.814, 4.537, 5.622], [7.644, 8.989, 9.865], [6.673, 0.86, 9.689], [5.002, 1.686, 6.157], [2.759, 5.348, 6.585], [5.724, 2.92, 5.411], [5.008, 7.137, 12.187], [5.129, 9.196, 10.308], [5.314, 8.7, 11.87], [1.557, 6.422, 15.995], [2.038, 8.999, 16.508], [7.448, 3.324, 8.933], [8.959, 1.549, 11.558], [1.737, 1.59, 8.004], [1.778, 2.808, 13.179], [8.158, 5.497, 5.797], [0.932, 2.723, 5.684], [3.029, 6.828, 6.003], [9.215, 5.159, 9.725], [7.561, 6.916, 16.536], [9.995, 9.21, 8.687], [10.001, 8.524, 10.159], [2.486, 2.51, 11.75], [6.322, 9.556, 6.201], [4.019, 7.942, 6.619], [8.679, 4.283, 8.475], [5.044, 5.564, 10.011], [9.973, 4.985, 12.439], [1.177, 5.092, 6.484], [6.14, 9.698, 7.819], [0.122, 8.522, 5.639], [3.606, 1.374, 12.12], [4.744, 5.787, 8.481], [5.435, 4.437, 5.866], [9.903, 0.354, 8.737], [2.719, 7.498, 16.209], [5.652, 0.36, 5.541], [0.051, 3.935, 6.262], [5.865, 4.389, 12.034], [9.838, 3.474, 7.656], [5.098, 2.915, 9.988], [8.956, 8.503, 7.675], [1.645, 1.841, 10.492], [3.16, 0.117, 13.104], [6.22, 2.268, 9.048], [4.578, 7.365, 8.056], [5.369, 8.294, 5.787], [9.338, 4.465, 5.308], [8.279, 8.954, 11.367], [8.583, 6.984, 5.397], [2.973, 9.179, 6.528], [9.765, 2.162, 10.268], [1.333, 9.26, 6.486], [5.412, 1.902, 7.703], [3.228, 3.918, 11.311], [9.041, 8.372, 6.053], [3.595, 7.403, 17.632], [1.845, 1.586, 6.384], [7.192, 8.076, 15.446], [5.596, 4.886, 7.428], [4.762, 4.212, 10.857], [6.335, 9.802, 9.401], [3.397, 1.702, 5.974], [8.731, 7.469, 11.977], [3.217, 5.222, 8.168], [0.969, 8.95, 8.042], [6.674, 5.241, 5.167], [6.658, 7.745, 23.406], [3.804, 7.344, 14.99], [0.114, 6.006, 23.78], [9.138, 6.165, 20.231], [5.343, 0.74, 19.54], [6.211, 5.945, 16.323], [2.556, 9.502, 23.827], [5.361, 9.494, 23.776], [2.874, 4.247, 22.003], [0.155, 4.258, 21.816], [4.085, 9.672, 20.169], [8.368, 10.141, 17.044], [2.556, 5.996, 23.821], [8.13, 0.748, 22.015], [6.656, 0.745, 23.403], [7.802, 9.499, 23.833], [10.364, 4.213, 19.711], [0.161, 0.749, 21.82], [6.437, 0.68, 15.158], [0.106, 2.51, 23.77], [2.88, 0.747, 22.012], [1.376, 9.188, 19.681], [5.411, 7.739, 21.818], [8.133, 7.752, 22.022], [0.012, 7.671, 19.503], [6.564, 4.44, 18.649], [5.402, 6.639, 19.806], [5.404, 4.244, 21.81], [2.55, 2.501, 23.822], [1.466, 3.605, 17.054], [3.126, 2.871, 18.272], [6.702, 9.594, 19.674], [10.456, 9.899, 16.675], [0.163, 7.763, 21.827], [9.305, 3.936, 18.028], [8.127, 4.253, 22.01], [3.994, 5.996, 22.293], [7.797, 2.498, 23.822], [9.245, 6.002, 22.306], [1.406, 4.251, 23.4], [1.742, 2.692, 15.228], [5.41, 0.741, 21.815], [1.5, 2.962, 19.611], [5.359, 5.99, 23.772], [7.048, 7.694, 20.042], [7.362, 1.508, 19.152], [4.71, 0.844, 16.145], [3.029, 9.299, 18.516], [5.355, 2.497, 23.769], [6.861, 9.112, 12.286], [0.704, 5.829, 18.717], [1.412, 7.752, 23.41], [1.407, 0.751, 23.404], [4.74, 10.1, 17.681], [3.996, 9.498, 22.298], [7.802, 5.995, 23.831], [9.24, 2.502, 22.296], [10.195, 8.213, 17.663], [0.112, 9.51, 23.791], [3.991, 2.498, 22.292], [4.104, 2.233, 20.111], [3.488, 2.476, 16.223], [3.664, 4.705, 18.39], [0.169, 5.22, 16.718], [9.657, 2.381, 20.267], [6.652, 4.246, 23.398], [0.833, 1.05, 19.813], [9.249, 9.502, 22.31], [2.881, 7.75, 22.015], [5.13, 5.856, 18.088], [9.114, 9.132, 20.118], [0.05, 3.95, 15.062], [6.179, 2.859, 13.357], [5.262, 2.055, 17.807], [7.721, 3.794, 14.238], [2.372, 0.77, 18.402], [9.032, 10.403, 11.719], [8.913, 6.112, 16.251], [1.588, 10.226, 12.903], [4.223, 9.474, 12.761], [7.669, 9.824, 15.362], [3.417, 0.552, 14.636], [0.71, 1.036, 15.457], [10.14, 0.556, 18.351], [7.542, 2.264, 11.793], [7.4, 2.991, 17.658], [9.471, 3.733, 13.626], [0.119, 0.379, 13.746], [9.482, 9.796, 14.756], [5.4, 6.309, 14.142], [8.324, 10.38, 18.893], [4.761, 4.392, 14.366], [10.189, 6.379, 11.041], [7.358, 7.337, 18.105]]}, "structure_after_r2SCAN": {"cell_angstrom": [10.5, 10.5, 29.0], "elements": "O Si O O O O O O Si Si O O O Si O O O Si O O Si O O O Si Si O Si Si Si Si O O O O O O Si Si O Si O Si O O O O O Si Si O O O Si O O O Si O O Si O Si O O Si Si O O O O O Hf O O O Hf O O O O O O O O O Hf O Hf O O O O O O O Hf O O O O O Hf O Hf O O O Hf O Hf Hf Hf O O O Hf O Hf Hf O O O Hf Hf O Hf O Hf O O Hf O O O Hf O Hf Hf Hf O Hf O O Po O O O O O O O Ga O O O O Po Ga Ga O Po Ga O Po O", "tags": "1100001100011111010100011011000110001000100101011100010010010101011010002121112222112222121221221112211112122222121211112112212221221111121221111111111111111111111111", "positions_angstrom": [[10.004, 1.855, 13.028], [0.604, 1.475, 9.316], [7.84, 9.416, 5.635], [8.157, 5.403, 7.424], [1.144, 0.239, 5.882], [3.814, 4.537, 5.622], [7.769, 9.029, 9.805], [6.718, 0.867, 9.679], [5.002, 1.686, 6.157], [2.759, 5.348, 6.585], [5.724, 2.92, 5.411], [5.247, 7.15, 12.246], [5.275, 9.165, 10.351], [5.587, 8.695, 11.897], [2.17, 6.418, 15.919], [2.633, 9.011, 16.469], [7.448, 3.324, 8.933], [9.154, 1.484, 11.619], [1.737, 1.59, 8.004], [2.028, 2.67, 13.154], [8.158, 5.497, 5.797], [0.932, 2.723, 5.684], [3.029, 6.828, 6.003], [9.224, 5.121, 9.746], [8.14, 6.891, 16.489], [9.995, 9.21, 8.687], [10.05, 8.537, 10.169], [2.687, 2.457, 11.685], [6.322, 9.556, 6.201], [4.019, 7.942, 6.619], [8.679, 4.283, 8.475], [5.084, 5.578, 10.007], [10.33, 4.859, 12.37], [1.177, 5.092, 6.484], [6.14, 9.698, 7.819], [0.122, 8.522, 5.639], [3.879, 1.366, 11.972], [4.744, 5.787, 8.481], [5.435, 4.437, 5.866], [9.903, 0.354, 8.737], [3.306, 7.512, 16.182], [5.652, 0.36, 5.541], [0.051, 3.935, 6.262], [6.098, 4.337, 11.931], [9.838, 3.474, 7.656], [5.119, 2.919, 9.954], [8.956, 8.503, 7.675], [1.78, 1.802, 10.474], [3.536, 0.195, 13.082], [6.237, 2.257, 9.034], [4.578, 7.365, 8.056], [5.369, 8.294, 5.787], [9.338, 4.465, 5.308], [8.554, 8.89, 11.249], [8.583, 6.984, 5.397], [2.973, 9.179, 6.528], [9.897, 2.143, 10.309], [1.333, 9.26, 6.486], [5.412, 1.902, 7.703], [3.362, 3.932, 11.356], [9.041, 8.372, 6.053], [4.181, 7.384, 17.599], [1.845, 1.586, 6.384], [7.78, 8.081, 15.432], [5.596, 4.886, 7.428], [4.888, 4.212, 10.859], [6.423, 9.803, 9.394], [3.397, 1.702, 5.974], [8.879, 7.342, 11.903], [3.217, 5.222, 8.168], [0.969, 8.95, 8.042], [6.674, 5.241, 5.167], [7.4, 7.741, 23.355], [4.422, 7.446, 14.987], [0.856, 6.002, 23.728], [9.829, 6.163, 20.181], [6.016, 0.728, 19.48], [6.784, 5.945, 16.24], [3.298, 9.498, 23.776], [6.103, 9.49, 23.725], [3.617, 4.243, 21.952], [0.898, 4.254, 21.765], [4.773, 9.667, 20.107], [8.949, 10.187, 17.023], [3.299, 5.993, 23.77], [8.873, 0.744, 21.964], [7.399, 0.741, 23.352], [8.545, 9.495, 23.782], [11.041, 4.202, 19.668], [0.904, 0.745, 21.768], [6.945, 0.65, 15.105], [0.849, 2.506, 23.719], [3.623, 0.743, 21.96], [2.042, 9.18, 19.625], [6.154, 7.735, 21.767], [8.876, 7.748, 21.971], [0.685, 7.659, 19.448], [7.178, 4.393, 18.547], [6.039, 6.595, 19.798], [6.146, 4.24, 21.759], [3.293, 2.497, 23.77], [2.068, 3.6, 16.998], [3.794, 2.887, 18.242], [7.373, 9.568, 19.626], [11.029, 9.872, 16.626], [0.906, 7.759, 21.776], [9.932, 3.926, 17.994], [8.87, 4.249, 21.959], [4.737, 5.992, 22.242], [8.54, 2.495, 23.77], [9.988, 5.998, 22.255], [2.149, 4.247, 23.348], [2.334, 2.642, 15.211], [6.152, 0.737, 21.764], [2.177, 2.954, 19.555], [6.102, 5.986, 23.72], [7.69, 7.67, 20.027], [8.032, 1.52, 19.125], [5.248, 0.845, 16.1], [3.694, 9.286, 18.481], [6.098, 2.493, 23.718], [7.152, 9.038, 12.232], [1.352, 5.81, 18.642], [2.155, 7.748, 23.358], [2.15, 0.747, 23.353], [5.369, 10.051, 17.576], [4.739, 9.494, 22.247], [8.545, 5.991, 23.78], [9.983, 2.498, 22.245], [10.785, 8.186, 17.622], [0.855, 9.506, 23.739], [4.733, 2.494, 22.241], [4.814, 2.23, 20.05], [4.13, 2.559, 16.195], [4.301, 4.721, 18.387], [0.773, 5.214, 16.662], [10.352, 2.365, 20.203], [7.395, 4.242, 23.347], [1.507, 1.038, 19.753], [9.992, 9.498, 22.259], [3.624, 7.746, 21.964], [5.774, 5.853, 18.06], [9.801, 9.126, 20.072], [0.56, 3.899, 15.05], [6.504, 2.965, 13.376], [5.926, 1.993, 17.712], [8.106, 3.848, 14.179], [3.065, 0.771, 18.352], [9.248, 10.356, 11.702], [9.491, 6.085, 16.196], [1.989, 10.219, 12.946], [4.634, 9.555, 12.874], [8.214, 9.836, 15.367], [3.823, 0.826, 14.557], [1.203, 1.053, 15.48], [10.797, 0.524, 18.306], [7.724, 2.164, 11.863], [8.077, 2.959, 17.624], [9.902, 3.692, 13.675], [0.557, 0.46, 13.763], [10.005, 9.777, 14.737], [5.945, 6.411, 14.106], [8.985, 10.375, 18.88], [5.214, 4.548, 14.329], [10.318, 6.258, 11.001], [7.926, 7.278, 18.068]]}, "run_times": ["melt and quench of 2 cells with the learned potential PET-MAD, 64 runs (166 atoms): 2,006 to 6,921 s each on 4 vCPUs (AMD EPYC, Intel Xeon).", "r²SCAN relaxation, 128 runs (166 atoms): 451 to 1,874 s each on 16 vCPUs (AMD EPYC, Intel Xeon).", "HSE06 single point, 4 runs (166 atoms): 658 to 1,834 s each on 16 vCPUs (AMD EPYC, Intel Xeon)."]}